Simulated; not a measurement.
{"formula": "KNa3Br4", "space_group": "Cmmm", "property": "spin–orbit splittings at the band edges", "method": {"name": "r²SCAN with spin–orbit coupling", "program": "dft", "known_error": "In our tests on 11 semiconductors with no atom heavier than tellurium, r²SCAN's split-off energies were typically 5% under the measured ones (in Carrier and Wei, arXiv:cond-mat/0403409), while its gaps are usually too narrow, and its spin splittings have had only one test against measurement (Sakano et al., arXiv:1205.3005)."}, "notes": ["The bands, and so the gap, were made self-consistent with spin–orbit coupling, with no atom moved.", "The crystal has an inversion, which with time reversal keeps every level twofold, so no band's spins are split.", "The remaining notes are on the crystal's structure and ground state.", "The gap of a halide in r²SCAN+rVV10 is typically 25 to 35% too narrow, by our tests."], "caution": "Some of these results are doubtful; see the notes after them.", "values": {"r²SCAN_gap_without_the_coupling_eV": 4.94, "r²SCAN_gap_with_the_coupling_eV": 4.78, "valence_top_at": "Γ", "conduction_bottom_at": "Γ", "valence_spin_splitting_meV": 0, "valence_spin_splitting_coefficient_α_eV_Å": 0, "conduction_spin_splitting_meV": 0, "conduction_spin_splitting_coefficient_α_eV_Å": 0}, "structure": {"cell": {"a": 8.62, "b": 12.148, "c": 4.278}, "sites": [["K", "2a", 0, 0, 0], ["Na", "2b", 0.5, 0, 0], ["Na", "4f", 0.25, 0.25, 0.5], ["Br", "4h", 0.2684, 0, 0.5], ["Br", "4i", 0, 0.259, 0]], "relaxed_in": "r²SCAN+rVV10", "starting_structure": "a calculated one from the Alexandria database"}, "ground_state": {"method": "r²SCAN+rVV10", "program": "dft", "energy_above_hull_meV_per_atom": 19, "magnetic_order": "none"}, "notes_on_the_results": {"notes": ["Without the coupling, the valence edge at Γ has three levels within 13 meV. With it, the second pair of levels there lies 7.8 meV lower than the first, and the third 310 meV lower. The closest fit to one threefold level has a split-off energy of 306 meV. That doesn't count as a value, since without the coupling another level lies only 271 meV beyond them, and may be among those pairs.", "Without the coupling, the conduction edge isn't a threefold level that lies clear of the other bands, so it gets no split-off energy."]}, "run_times": {"this_property": ["r²SCAN single point, 2 runs (8 atoms): 7 s (180 k-points) and 8 s (54 k-points) on 4 vCPUs (Intel Xeon).", "r²SCAN single point with band energies, 2 runs (8 atoms, 54 k-points): 13 s (bands at 4 k-points) and 21 s (bands at 72 k-points) on 4 vCPUs (Intel Xeon).", "r²SCAN+SOC single point with band energies (8 atoms, 54 k-points, with a search for the band edges over many further k-points): 9 s on 16 vCPUs (Intel Xeon).", "Together these used 5.7 vCPU-minutes."]}}